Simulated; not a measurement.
{"formula": "AgHg2PaBr6", "space_group": "P-3m1", "property": "band gap", "method": {"name": "HSE06, without phonons or spin–orbit coupling, but for the values that name the coupling", "program": "dft", "known_error": "In our three tests on gaps that end in an empty f level, HSE06 without spin–orbit coupling lay 0 to 1.1 eV above the measured optical gap."}, "notes": ["The change that spin–orbit coupling makes to the gap is from HSE06 made self-consistent with it.", "The remaining notes are on the crystal's structure and ground state.", "Few compounds of Pa have been made, so a missing competing phase is likelier than usual."], "structure": {"cell": {"a": 7.588, "c": 6.76}, "sites": [["Ag", "1a", 0, 0, 0], ["Hg", "2d", "1/3", "2/3", 0.2063], ["Pa", "1b", 0, 0, 0.5], ["Br", "6i", 0.1682, 0.8318, 0.7343]], "relaxed_in": "r²SCAN+rVV10", "starting_structure": "a calculated one from the Alexandria database"}, "values": {"band_gap_eV": 1.87, "gap_type": "indirect", "valence_top_at": "L", "conduction_bottom_at": "Γ", "least_direct_gap_eV": 1.9, "least_direct_gap_at": "L", "band_gap_with_spin_orbit_eV": 1.73, "least_direct_gap_with_spin_orbit_eV": 1.78}, "ground_state": {"method": "r²SCAN+rVV10", "program": "dft", "energy_above_hull_meV_per_atom": 76, "band_gap_eV": 1.04, "band_gap_with_spin_orbit_eV": 0.92, "magnetic_order": "none"}, "notes_on_the_results": {"notes": ["The remaining notes are on the crystal's structure and ground state.", "The crystal's strongest bonds, judged by their lengths, formed chains before its relaxation, and now form a three-dimensional network."]}, "run_times": {"this_property": ["HSE06 single point (10 atoms, 48 k-points): 1.7 min on 16 vCPUs (Intel Xeon).", "HSE06 single point with band energies (10 atoms, 18 k-points, bands at 1 k-point): 40 s on 16 vCPUs (Intel Xeon).", "HSE06+SOC single point with band energies (10 atoms, 18 k-points, bands at 1 k-point): 3.8 min on 16 vCPUs (Intel Xeon).", "Together these used 99 vCPU-minutes."]}}